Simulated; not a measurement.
{"film": "amorphous In–Ga–Zn oxide (In:Ga:Zn = 10:1:1)", "defect": "one added H", "method": "Plane-wave PAW DFT in VASP 6.6.1, with the potentials In_d, Ga_d_GW, Zn, O and H, at 450 eV, in a periodic amorphous cell of about 72 metal atoms, made self-consistent at the one k-point (¼, ¼, ¼). Each run begins with a rough one in PBEsol, which in a charged cell gives a BRMIX warning, as it starts from neutral atoms. Every run is a single point at a structure that r²SCAN relaxed in our DFT code, in a cell that a learned potential had quenched. A defect's structure is a minimum from a search about one site. It needn't be the lowest there, nor its charge the stable one. The cell has one defect for about 100 O, and a uniform background cancels any charge. Its O are matched to the perfect film's by the least movement, which also names any vacant site, and a distance from the defect is from the nearest of that site and its H. The O K edge is the absorption of X-rays by one O's 1s electron, in the dipole approximation, as the mean of three polarisations. The cell is made self-consistent, without spin, with a whole 1s electron or half of one taken from that O and from the cell, in the meta-GGA r²SCAN or LAK. With that density held, the empty levels are found at four special k-points. A line's energy is its level, plus the cost in total energy of the whole hole in the same functional, plus one constant for each method, which puts crystalline ZnO's highest peak at 537.6 eV, the median of seven published spectra, which span 1.1 eV. Lines are Gaussians, 1 eV wide at half height, and there are no vibrations or excitations of a second electron. Everything is for 528 to 548 eV. The edge is where the cross-section first reaches 0.25 Mb, the mean energy is weighted by it, and a peak is a maximum that stands out by 3% of the highest. An initial-state shift is the depth of r²SCAN's 1s level with no hole, less the mean in the perfect cell. For that, the levels of the half of the atoms that lie furthest from the defect are aligned with the perfect cell's. The O is the hydroxyl's, or at a vacancy the one within 4 Å whose level the vacancy changes most, up or down. It's compared with the O at the same site of the perfect film. A film's spectrum would be the mean over all its O. The initial-state shifts aren't corrected for the charged defect's periodic images or background. In, Ga and Zn count as bonded to O within 2.65, 2.35 and 2.5 Å, and to H within 2.45, 2.2 and 2.25, and H to O within 1.3.", "film's_making": "The film is modelled by 7 cubic, periodic and stoichiometric cells of 177 atoms, with no surface and no hydrogen of their own. A learned potential cooled each from a melt, at 30 K/ps from 1,900 to 700 K, at no pressure. Most compositions were cooled more slowly, but those like this one then tend to crystallise. 1 more of this film's cells was dropped for beginning to crystallise. r²SCAN relaxed the cells to zero pressure, though a cube keeps a shear stress of about 1 GPa, and aged them: it put a vacancy (neutral, and +2) or a proton at each O, or a hydride beside each metal atom, relaxed, undid that and relaxed again, and kept any form that was over 0.04 eV lower with no O–O or metal–metal bond. A wider search can still find lower ones. A sputtered or ALD film isn't made so, and its structure may differ.", "known_errors": "At three sites in r²SCAN with a whole hole, a 3×3×3 mesh in place of the four k-points changed the cross-section by 1% on average, and moved the edge and peaks by at most 0.1 eV, though a faint peak can come or go. No larger cell was tried, and no second code has repeated a spectrum.", "lab_check": "Six measured peaks of crystalline β-Ga₂O₃, In₂O₃ and Mg(OH)₂ were compared with our nearest ones. On the scale that we had fixed beforehand, from the highest peaks of ZnO and MgO, r²SCAN's with a whole hole were 1.0 eV off on average, or 30% of the peaks' spacing, which misses our bar of 15%. That matched different peaks of MgO, so after seeing the spectra we set the scale here on ZnO alone. On it the miss is 0.5 eV (15%) with a whole hole in either functional, which is no fresh test. Half a hole does as well on the oxides, but gives no separate first peak in the hydroxide. The heights weren't checked, and we found no measured spectrum of a film like these or of a defect.", "series": "O K edges: added H atoms in amorphous In–Ga–Zn oxide (In:Ga:Zn = 10:1:1)", "cell": {"name": "cell 6, site 122", "atoms_with_no_defect": "In60 Ga6 Zn6 O105", "side_Å": 13.31, "film's_density_g/cm³": 6.57}, "charge": "+1", "hydrogen_is": "a hydroxyl", "atoms_within_4_Å_of_the_defect_or_described_below,_by_their_numbers_in_this_cell,_xyz_in_Å": "H 177: 0.00 0.00 0.00; O 106: -0.69 -0.68 -0.07; Zn 69: 0.28 -2.47 0.14; O 81: 0.77 2.48 -0.04; In 15: -1.89 -0.49 1.86; O 122: 1.89 -1.72 -0.84; O 92: 2.27 -0.05 1.54; In 5: -1.76 -0.64 -2.05; O 171: -0.35 0.64 2.69; In 3: 1.21 1.55 -2.05; O 123: -0.19 0.40 -2.95; O 102: -2.84 0.85 -1.14; O 100: -0.81 -2.53 1.95; Ga 61: 2.88 -1.56 0.76; In 36: -0.09 2.69 2.01; O 121: 3.08 1.32 -1.12; In 30: 2.90 1.86 0.90; O 157: -0.60 -2.23 -2.98; O 89: -3.35 -1.62 1.03; Ga 65: 0.90 -1.14 -3.60; In 48: 1.70 0.33 3.50; O 78: 2.05 -3.12 1.42", "O": "atom 106", "is": "a hydroxyl's O", "neighbours_(and_how_many_O_each_metal_has)": "Zn at 2.05 Å (5 O), In at 2.26 Å (6 O), In at 2.27 Å (6 O); H at 0.968 Å", "from_the_defect_Å": 0.97, "in_the_perfect_film": "Zn at 1.91 Å (4 O), In at 2.11 Å (6 O), In at 2.14 Å (6 O)", "moved_from_there_Å": 0.2, "initial-state_shift_in_r²SCAN_eV": 0.91, "of_which_the_change_from_the_perfect_film_eV": 1.67, "absorption_in_the_perfect_film": {"cross-section_in_Mb_at_every_0.5_eV_from_528_eV": {"r²SCAN, whole hole": "0.00 0.00 0.00 0.01 0.03 0.08 0.17 0.32 0.55 0.76 0.89 0.86 0.71 0.56 0.55 0.60 0.58 0.60 0.71 0.88 0.93 0.85 0.74 0.66 0.61 0.52 0.45 0.40 0.35 0.30 0.26 0.24 0.25 0.27 0.30 0.34 0.36 0.35 0.34 0.33 0.33", "r²SCAN, half a hole": "0.00 0.00 0.01 0.03 0.07 0.13 0.22 0.37 0.55 0.72 0.84 0.86 0.83 0.72 0.66 0.64 0.63 0.67 0.79 0.94 1.01 1.02 0.99 0.96 0.86 0.72 0.60 0.52 0.43 0.36 0.32 0.30 0.31 0.32 0.36 0.40 0.40 0.38 0.36 0.35 0.36", "LAK, whole hole": "0.00 0.00 0.00 0.01 0.03 0.08 0.18 0.35 0.56 0.75 0.87 0.83 0.68 0.56 0.56 0.60 0.59 0.58 0.68 0.85 0.89 0.81 0.71 0.64 0.60 0.50 0.43 0.39 0.35 0.29 0.25 0.24 0.24 0.26 0.29 0.33 0.35 0.34 0.33 0.32 0.32"}, "peaks_in_eV_(and_Mb)": {"r²SCAN, whole hole": "533.1 (0.90), 537.8 (0.94), 546.0 (0.36)", "r²SCAN, half a hole": "533.4 (0.87), 538.3 (1.02), 545.6 (0.40)", "LAK, whole hole": "533.1 (0.88), 537.8 (0.90), 545.9 (0.35)"}, "edge_eV": {"r²SCAN, whole hole": 531.29, "r²SCAN, half a hole": 531.11, "LAK, whole hole": 531.24}, "mean_energy_eV": {"r²SCAN, whole hole": 538.19, "r²SCAN, half a hole": 538.33, "LAK, whole hole": 538.14}}, "absorption_with_the_defect": {"cross-section_in_Mb_at_every_0.5_eV_from_528_eV": {"r²SCAN, whole hole": "0.00 0.00 0.00 0.00 0.00 0.00 0.00 0.00 0.02 0.07 0.18 0.35 0.60 0.87 1.05 1.18 1.27 1.23 1.00 0.66 0.56 0.66 0.78 0.80 0.80 0.79 0.78 0.74 0.65 0.53 0.42 0.37 0.34 0.33 0.29 0.29 0.31 0.34 0.36 0.38 0.38", "r²SCAN, half a hole": "0.00 0.00 0.00 0.00 0.00 0.00 0.00 0.01 0.03 0.06 0.11 0.20 0.35 0.54 0.72 0.88 0.99 1.17 1.16 0.83 0.71 0.80 0.92 1.04 1.08 1.01 1.00 1.00 0.90 0.74 0.59 0.50 0.45 0.40 0.36 0.35 0.37 0.41 0.43 0.44 0.45", "LAK, whole hole": "0.00 0.00 0.00 0.00 0.00 0.00 0.00 0.01 0.03 0.10 0.23 0.41 0.64 0.87 1.03 1.16 1.24 1.18 0.98 0.69 0.54 0.61 0.72 0.74 0.73 0.76 0.75 0.73 0.67 0.56 0.43 0.37 0.34 0.32 0.29 0.28 0.29 0.31 0.34 0.36 0.37"}, "peaks_in_eV_(and_Mb)": {"r²SCAN, whole hole": "536.1 (1.27), 539.4 (0.81)", "r²SCAN, half a hole": "536.7 (1.22), 539.9 (1.09)", "LAK, whole hole": "536.0 (1.24), 540.6 (0.76)"}, "edge_eV": {"r²SCAN, whole hole": 533.24, "r²SCAN, half a hole": 533.68, "LAK, whole hole": 533.07}, "mean_energy_eV": {"r²SCAN, whole hole": 539.16, "r²SCAN, half a hole": 539.88, "LAK, whole hole": 539.08}}, "change_from_the_perfect_film_eV": {"edge": {"r²SCAN, whole hole": 1.95, "r²SCAN, half a hole": 2.57, "LAK, whole hole": 1.84}, "mean energy": {"r²SCAN, whole hole": 0.97, "r²SCAN, half a hole": 1.55, "LAK, whole hole": 0.95}}, "run_times": ["r²SCAN ground state, with core levels and field gradients, in VASP, 2 runs (177 to 178 atoms): 793 to 1,116 s each on 16 vCPUs (AMD EPYC, Intel Xeon).", "r²SCAN single point with a core hole, and its absorption at that density, in VASP, 2 runs (177 to 178 atoms): 3,446 to 4,283 s each on 16 vCPUs (AMD EPYC).", "r²SCAN single point with half a core hole, and its absorption at that density, in VASP, 2 runs (177 to 178 atoms): 2,477 to 2,732 s each on 16 vCPUs (AMD EPYC, Intel Xeon).", "LAK single point with a core hole, and its absorption at that density, in VASP, 2 runs (177 to 178 atoms): 3,398 to 6,166 s each on 16 vCPUs (AMD EPYC).", "LAK ground state, with core levels and field gradients, in VASP, 2 runs (177 to 178 atoms): 705 to 716 s each on 16 vCPUs (AMD EPYC, Intel Xeon)."]}